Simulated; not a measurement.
{"material": "amorphous Si₀.₉La₀.₁O₁.₆₇N₀.₁₉ on GaN", "family": "amorphous insulators on GaN and silicon carbide", "design": {"channel": "GaN", "host": "Si", "guest": "La", "share": 0.1, "nitrogen": 0.1}, "what": "one cell of amorphous Si₀.₉La₀.₁O₁.₆₇N₀.₁₉", "formula": "La4N8O66Si36", "method": "Quenched from the melt with the learned potential PET-MAD, which also gave the vibrations, and relaxed with its cell in r²SCAN (our DFT code). The gap with vibrations is from one snapshot, so its difference from the gap at rest is noisy. A gap is at Γ. It passes over one filled level for every 20 anions, and up to as many empty ones that are spread over fewer than ten atoms. The optical permittivity is from r²SCAN in VASP.", "check_against_measurements": {"summary": "Barriers for holes were compared with 18 photoemission values from three groups, mostly of simple oxides on GaN. A change of insulator within one group's values was 0.63 eV off, against 1.03 eV for predicting no change, but among the metal oxides alone it was hardly better than predicting no change. Barriers for electrons failed the same check (1.6 eV off, no better than no change), and oxynitrides, the interface's own dipole and the other properties are unchecked.", "properties": {"barrier for holes": {"bar": "missed, with an error in a change of 0.63 eV, where 0.5 was allowed and predicting no change gives 1.03", "least_change_taken_as_resolved": "0.65 eV"}}, "failed": {"barrier for electrons": "an error in a change of 1.63 eV, against a bar of 0.50 and 1.60 for predicting no change"}}, "known_limit": "Against 12 measured cases on GaN and SiC, ten of this method's conduction edges were within about 0.8 eV, as often high as low. MgO's was about 3 eV too low, and that of an oxide of Al and Ti 1.5 eV too high. So a change in the barrier for electrons between insulators was no better than predicting none.", "caveats": ["By our own rule, a cell is partly crystallised if its cations' strongest Bragg peak is over half a perfect crystal's. Glassy ones have 0.15 to 0.4 of it, and some lie between.", "The hybrid's gaps of these glasses can miss those of real films by about 2 eV either way. Silica's is 9.9 eV against a measured 8.9 (Afanas'ev and Stesmans, 2000), and MgO's barriers on GaN are 2.3 eV for holes and 0.1 for electrons, against a measured 1.2 and 2.8 (Supardan and colleagues, 2019)."], "quench_ps": 13.8, "partly_crystallised": false, "density_g_cm3": 2.787, "optical_permittivity_zz": 2.504, "gap_ev": {"r2scan": 4.537, "hse06": 5.589, "dielectric_dependent_pbe0": 7.748, "dielectric_dependent_pbe0_with_vibrations": 7.48}, "cations": {"La": {"anions_around": 7.25, "median_bond_angstrom": 2.662}, "Si": {"anions_around": 4.0, "median_bond_angstrom": 1.628}}, "largest_force_left_ev_angstrom": 0.048, "structure_from_learned_potential": {"lattice_angstrom": [[11.75, 0.0, 0.0], [0.0, 11.75, 0.0], [0.0, 0.0, 11.75]], "sites_fractional": [["Si", 0.7902, 0.3795, 0.897], ["O", 0.5428, 0.9977, 0.9674], ["O", 0.8082, 0.4938, 0.9685], ["O", 0.1161, 0.4345, 0.7162], ["O", 0.3665, 0.9438, 0.3831], ["O", 0.9215, 0.8819, 0.0931], ["Si", 0.7046, 0.5922, 0.3042], ["La", 0.3253, 0.6078, 0.7967], ["O", 0.3104, 0.7832, 0.6639], ["Si", 0.6963, 0.8376, 0.2648], ["O", 0.3223, 0.4516, 0.6329], ["O", 0.008, 0.1183, 0.7137], ["Si", 0.0913, 0.2985, 0.0105], ["Si", 0.4507, 0.8034, 0.6735], ["O", 0.6307, 0.8362, 0.1471], ["O", 0.6665, 0.2017, 0.7024], ["O", 0.3764, 0.503, 0.3078], ["Si", 0.8957, 0.9835, 0.1792], ["O", 0.7451, 0.088, 0.9153], ["O", 0.2714, 0.7401, 0.1502], ["Si", 0.1497, 0.9811, 0.197], ["Si", 0.4937, 0.6425, 0.0059], ["O", 0.1594, 0.5185, 0.5045], ["O", 0.1468, 0.6722, 0.3457], ["Si", 0.5851, 0.2769, 0.7768], ["Si", 0.4617, 0.9021, 0.9019], ["O", 0.0275, 0.3194, 0.1303], ["N", 0.7417, 0.4886, 0.3996], ["O", 0.1117, 0.4616, 0.2864], ["O", 0.5528, 0.4434, 0.5312], ["O", 0.6723, 0.0396, 0.4966], ["O", 0.4169, 0.1598, 0.0722], ["O", 0.9118, 0.3602, 0.3146], ["O", 0.3394, 0.2996, 0.2328], ["Si", 0.2115, 0.9457, 0.9388], ["Si", 0.4375, 0.3845, 0.5808], ["O", 0.1549, 0.9397, 0.0643], ["O", 0.1677, 0.2976, 0.5507], ["O", 0.0246, 0.2075, 0.9314], ["Si", 0.4105, 0.3697, 0.3278], ["Si", 0.0384, 0.346, 0.2644], ["O", 0.6878, 0.2683, 0.4504], ["Si", 0.4552, 0.8418, 0.4124], ["O", 0.8995, 0.3688, 0.809], ["N", 0.506, 0.8506, 0.5488], ["O", 0.1096, 0.7189, 0.7149], ["Si", 0.5264, 0.1333, 0.9948], ["La", 0.6433, 0.1265, 0.3187], ["O", 0.9339, 0.9506, 0.5659], ["O", 0.9412, 0.0046, 0.889], ["La", 0.4358, 0.8632, 0.1438], ["Si", 0.4473, 0.6181, 0.2808], ["Si", 0.0164, 0.4451, 0.8137], ["Si", 0.8778, 0.7999, 0.9915], ["O", 0.5497, 0.3636, 0.3175], ["Si", 0.7438, 0.585, 0.0478], ["N", 0.5919, 0.8801, 0.3607], ["O", 0.2162, 0.2505, 0.0483], ["Si", 0.8058, 0.9804, 0.8527], ["Si", 0.8766, 0.437, 0.4287], ["Si", 0.0453, 0.0236, 0.6081], ["O", 0.4741, 0.6419, 0.147], ["Si", 0.6373, 0.9065, 0.5018], ["O", 0.0466, 0.1166, 0.5031], ["O", 0.7209, 0.5409, 0.1766], ["O", 0.759, 0.7197, 0.3052], ["O", 0.1754, 0.8803, 0.2881], ["O", 0.4716, 0.9066, 0.766], ["O", 0.4829, 0.6791, 0.7198], ["N", 0.1548, 0.9504, 0.644], ["N", 0.2596, 0.0792, 0.2173], ["O", 0.8891, 0.3605, 0.539], ["O", 0.3835, 0.3328, 0.4611], ["O", 0.9721, 0.5736, 0.8037], ["O", 0.1612, 0.0539, 0.8724], ["O", 0.6671, 0.3753, 0.8351], ["Si", 0.1449, 0.1999, 0.4568], ["O", 0.4588, 0.1295, 0.3241], ["O", 0.9793, 0.7668, 0.9034], ["Si", 0.337, 0.0726, 0.3466], ["Si", 0.9857, 0.7077, 0.7781], ["O", 0.0877, 0.4141, 0.9313], ["O", 0.8022, 0.2829, 0.9954], ["O", 0.8917, 0.7629, 0.6953], ["O", 0.7961, 0.9419, 0.27], ["O", 0.9593, 0.5515, 0.4198], ["O", 0.6261, 0.6122, 0.9858], ["O", 0.106, 0.2479, 0.334], ["O", 0.6321, 0.1644, 0.0842], ["O", 0.2611, 0.1292, 0.4445], ["O", 0.5712, 0.611, 0.339], ["O", 0.7436, 0.8298, 0.5437], ["Si", 0.8366, 0.8771, 0.6364], ["Si", 0.0936, 0.554, 0.3882], ["O", 0.2076, 0.8386, 0.8522], ["N", 0.7781, 0.9765, 0.7175], ["O", 0.0198, 0.0236, 0.2254], ["N", 0.3798, 0.7362, 0.3413], ["Si", 0.0334, 0.097, 0.8494], ["O", 0.7776, 0.8638, 0.923], ["Si", 0.6352, 0.3934, 0.4289], ["Si", 0.3052, 0.1995, 0.1417], ["Si", 0.2355, 0.7541, 0.279], ["La", 0.8112, 0.1741, 0.5952], ["N", 0.4601, 0.7749, 0.9625], ["O", 0.5244, 0.2111, 0.8833], ["O", 0.346, 0.964, 0.9586], ["O", 0.8309, 0.6895, 0.0553], ["Si", 0.1862, 0.4233, 0.5977], ["O", 0.4783, 0.3217, 0.697], ["O", 0.8379, 0.1004, 0.1284], ["Si", 0.1892, 0.8365, 0.7102], ["Si", 0.7616, 0.1584, 0.0296], ["O", 0.4135, 0.549, 0.9465]]}, "structure_after_r2scan": {"lattice_angstrom": [[11.736, -0.1, -0.042], [-0.1, 11.879, 0.17], [-0.042, 0.17, 11.689]], "sites_fractional": [["Si", 0.7873, 0.382, 0.8977], ["O", 0.5448, 0.0028, 0.9676], ["O", 0.7989, 0.4935, 0.9704], ["O", 0.1118, 0.4364, 0.709], ["O", 0.3671, 0.9421, 0.384], ["O", 0.9212, 0.8778, 0.0998], ["Si", 0.702, 0.5911, 0.3055], ["La", 0.3213, 0.6014, 0.7893], ["O", 0.3093, 0.7875, 0.672], ["Si", 0.6981, 0.8367, 0.2684], ["O", 0.3215, 0.4467, 0.6291], ["O", 0.0079, 0.1178, 0.7107], ["Si", 0.0922, 0.2948, 0.0074], ["Si", 0.4499, 0.8068, 0.6789], ["O", 0.6355, 0.8413, 0.1483], ["O", 0.6656, 0.2028, 0.7029], ["O", 0.374, 0.5037, 0.304], ["Si", 0.8974, 0.9799, 0.1821], ["O", 0.7525, 0.0882, 0.9146], ["O", 0.2724, 0.7497, 0.1474], ["Si", 0.151, 0.9814, 0.1983], ["Si", 0.4898, 0.651, 0.0066], ["O", 0.1621, 0.511, 0.4943], ["O", 0.1462, 0.6692, 0.3379], ["Si", 0.5853, 0.2771, 0.7747], ["Si", 0.4632, 0.9088, 0.9024], ["O", 0.0281, 0.3145, 0.1266], ["N", 0.742, 0.4842, 0.398], ["O", 0.1093, 0.4624, 0.2757], ["O", 0.5525, 0.4384, 0.5288], ["O", 0.6736, 0.0365, 0.4954], ["O", 0.4191, 0.16, 0.0746], ["O", 0.9117, 0.3563, 0.3105], ["O", 0.3406, 0.3, 0.2292], ["Si", 0.2128, 0.9528, 0.9389], ["Si", 0.4353, 0.3805, 0.5777], ["O", 0.1548, 0.9479, 0.0642], ["O", 0.1682, 0.2926, 0.5525], ["O", 0.0238, 0.2054, 0.9287], ["Si", 0.4088, 0.3718, 0.3239], ["Si", 0.0383, 0.345, 0.2598], ["O", 0.6849, 0.2657, 0.4485], ["Si", 0.4546, 0.8404, 0.414], ["O", 0.8969, 0.3741, 0.8105], ["N", 0.5044, 0.8505, 0.5513], ["O", 0.1113, 0.721, 0.7235], ["Si", 0.5272, 0.1349, 0.9968], ["La", 0.6467, 0.1269, 0.3178], ["O", 0.9307, 0.9529, 0.5667], ["O", 0.9462, 0.0014, 0.8898], ["La", 0.439, 0.8678, 0.1461], ["Si", 0.4464, 0.6199, 0.2822], ["Si", 0.0167, 0.4463, 0.8114], ["Si", 0.8775, 0.798, 0.9974], ["O", 0.5476, 0.3662, 0.3147], ["Si", 0.737, 0.5844, 0.0476], ["N", 0.5929, 0.8768, 0.3625], ["O", 0.2173, 0.2482, 0.0456], ["Si", 0.8089, 0.9799, 0.8556], ["Si", 0.8768, 0.4318, 0.4237], ["Si", 0.0441, 0.0236, 0.6075], ["O", 0.4732, 0.648, 0.1485], ["Si", 0.6368, 0.9044, 0.504], ["O", 0.0482, 0.1149, 0.4992], ["O", 0.7126, 0.5413, 0.1779], ["O", 0.758, 0.7177, 0.3069], ["O", 0.1764, 0.8785, 0.2885], ["O", 0.4737, 0.9111, 0.7657], ["O", 0.481, 0.6828, 0.7253], ["N", 0.1526, 0.9501, 0.6438], ["N", 0.2605, 0.0796, 0.2196], ["O", 0.8904, 0.3537, 0.5351], ["O", 0.3803, 0.332, 0.4577], ["O", 0.9759, 0.5743, 0.8078], ["O", 0.1653, 0.061, 0.8691], ["O", 0.6661, 0.3766, 0.8305], ["Si", 0.1485, 0.1989, 0.4556], ["O", 0.4616, 0.1272, 0.3233], ["O", 0.9788, 0.7642, 0.9108], ["Si", 0.3389, 0.0712, 0.3485], ["Si", 0.9866, 0.7087, 0.7855], ["O", 0.0917, 0.4103, 0.9264], ["O", 0.8012, 0.2827, 0.9957], ["O", 0.8932, 0.7656, 0.7015], ["O", 0.7997, 0.9392, 0.2764], ["O", 0.9602, 0.5456, 0.4127], ["O", 0.6198, 0.6146, 0.9845], ["O", 0.1101, 0.2513, 0.3327], ["O", 0.636, 0.1602, 0.085], ["O", 0.2642, 0.1285, 0.445], ["O", 0.5694, 0.6091, 0.343], ["O", 0.7418, 0.8291, 0.5496], ["Si", 0.8358, 0.878, 0.6409], ["Si", 0.0936, 0.5498, 0.3787], ["O", 0.2038, 0.8461, 0.8577], ["N", 0.7783, 0.9753, 0.7202], ["O", 0.0218, 0.021, 0.228], ["N", 0.3797, 0.7356, 0.3418], ["Si", 0.0355, 0.0975, 0.8475], ["O", 0.779, 0.8644, 0.9282], ["Si", 0.6338, 0.3901, 0.427], ["Si", 0.3067, 0.1994, 0.1414], ["Si", 0.2361, 0.7553, 0.2768], ["La", 0.8101, 0.1711, 0.5965], ["N", 0.4639, 0.7844, 0.967], ["O", 0.525, 0.2139, 0.8847], ["O", 0.3482, 0.9695, 0.9563], ["O", 0.8277, 0.686, 0.0576], ["Si", 0.1848, 0.4187, 0.5932], ["O", 0.4757, 0.3175, 0.6953], ["O", 0.8413, 0.0962, 0.1283], ["Si", 0.1886, 0.8401, 0.7162], ["Si", 0.7651, 0.1562, 0.0289], ["O", 0.4031, 0.5617, 0.9497]]}, "run_times": ["r²SCAN and HSE06 on the channel's crystal in our DFT code (4 atoms): 11 s on 16 vCPUs (Intel Xeon).", "melt, quench and vibrations of the glass with PET-MAD, 6 runs (114 atoms): 1,972 to 2,677 s each on 4 vCPUs (AMD EPYC).", "r²SCAN relaxation of the glass in our DFT code, 6 runs (114 atoms): 191 to 504 s each on 16 vCPUs (Intel Xeon).", "levels of the glass in our DFT code, once with HSE06 and twice with dielectric-dependent PBE0, 6 runs (114 atoms): 348 to 663 s each on 16 vCPUs (Intel Xeon).", "melt and quench of the insulator on the channel with PET-MAD, 10 runs (297 atoms): 982 to 4,004 s each on 16 vCPUs (AMD EPYC).", "r²SCAN relaxation of the stack in our DFT code, 10 runs (387 atoms): 355 to 2,331 s each on 16 vCPUs (Intel Xeon)."]}